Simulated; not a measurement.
{"material": "amorphous Zn₇₅In₁₇Sn₈ oxide", "nominal_atomic_percent": {"In": 7.85, "O": 53.81, "Sn": 3.7, "Zn": 34.64}, "how_its_cells_were_made": "The learned potential PET-MAD-S 1.6 cooled 6 melts of about 101 atoms (starting temperature 2400 to 3000 K) at 54 to 200 K/ps, with its pressure corrected to DFT's, to 45% of their starting temperature, and then to 300 K in a few ps. VASP, in r²SCAN+rVV10 without spin, then relaxed each glass's atoms and volume at 0 K. Springs kept the hot anions from pairing. So fast a quench leaves more disorder than a real glass has, and the composition may really crystallise or unmix.", "cell": "Number 2 of 6. One cell's values scatter about the glass's.", "atoms_in_the_cell": {"In": 8, "O": 53, "Sn": 3, "Zn": 35}, "structure": {"method": "A learned potential's quench, last relaxed in r²SCAN+rVV10 by our DFT code.", "cubic_cell_side_angstrom": 10.738, "positions_angstrom": {"In": [[9.93, 3.08, 10.69], [7.6, 8.76, 2.33], [8.14, 6.01, 10.64], [3.93, 3.11, 6.68], [1.87, 0.24, 0.75], [5.21, 6.38, 3.12], [4.48, 5.51, 0.17], [6.29, 3.16, 9.56]], "O": [[6.84, 7.62, 3.86], [0.57, 9.77, 1.91], [5.08, 4.18, 8.04], [1.28, 6.73, 1.81], [2.6, 0.91, 9.64], [4.43, 8.74, 6.24], [5.78, 9.85, 1.83], [8.47, 0.83, 6.39], [2.97, 9.2, 0.86], [4.81, 6.18, 5.27], [7.75, 3.51, 8.0], [8.32, 10.64, 1.57], [2.17, 3.11, 7.73], [1.37, 8.47, 4.7], [4.71, 1.15, 7.19], [10.02, 8.44, 6.84], [9.8, 6.37, 4.11], [10.51, 5.66, 7.08], [3.91, 4.87, 2.17], [9.82, 3.4, 5.77], [2.85, 6.27, 9.95], [9.11, 9.55, 3.92], [8.76, 1.94, 3.38], [7.54, 6.07, 6.23], [0.4, 7.58, 9.74], [1.26, 3.83, 0.02], [9.2, 4.64, 1.57], [6.35, 1.04, 9.23], [6.17, 10.66, 4.38], [8.88, 7.56, 1.15], [10.32, 2.35, 8.71], [6.52, 4.81, 0.11], [8.75, 10.06, 9.3], [7.95, 7.45, 9.17], [3.68, 3.05, 4.66], [0.84, 3.93, 3.34], [0.05, 1.59, 1.23], [2.05, 5.74, 4.85], [4.33, 3.33, 10.51], [7.94, 2.51, 0.2], [2.79, 1.69, 1.98], [5.02, 9.22, 9.27], [6.4, 2.95, 5.74], [3.27, 10.7, 4.45], [3.68, 7.92, 3.44], [9.72, 4.97, 9.63], [5.93, 2.43, 2.39], [0.61, 0.95, 4.17], [7.22, 8.89, 6.8], [6.73, 4.81, 3.34], [0.64, 0.26, 6.89], [5.53, 7.11, 1.09], [2.44, 7.44, 7.32]], "Sn": [[9.66, 4.01, 7.76], [9.98, 0.33, 2.73], [3.08, 7.33, 5.39]], "Zn": [[7.94, 5.95, 4.33], [10.47, 1.59, 5.79], [1.29, 1.45, 8.24], [7.74, 10.02, 5.31], [7.92, 0.64, 10.48], [8.55, 7.28, 7.3], [0.62, 7.33, 7.78], [4.44, 0.45, 9.02], [9.5, 8.5, 10.16], [0.29, 5.14, 5.23], [1.58, 10.25, 5.34], [6.93, 9.14, 8.71], [2.0, 7.75, 0.14], [6.09, 7.6, 5.82], [2.71, 3.21, 9.56], [3.86, 8.3, 8.13], [2.2, 5.38, 2.98], [7.28, 3.73, 1.73], [9.6, 10.25, 7.53], [6.49, 4.66, 6.84], [6.79, 1.53, 7.28], [6.71, 0.74, 2.63], [1.42, 3.05, 1.77], [4.25, 2.87, 1.64], [9.77, 3.53, 3.09], [2.54, 1.71, 3.95], [10.19, 8.15, 4.89], [4.57, 9.68, 3.34], [4.74, 10.63, 5.77], [10.17, 6.38, 2.18], [4.84, 8.81, 0.48], [0.92, 5.62, 10.08], [5.48, 3.41, 4.07], [1.83, 8.46, 2.74], [8.09, 2.43, 5.11]]}}, "density": {"method": "The volume that VASP's r²SCAN+rVV10 gave after the learned potential's quench.", "known_error": "It was 4% from the measured density (root mean square) in 45 oxide glasses and dense films.", "g_per_cm3": 5.92}, "thermal_conductivity": {"method": "Calculated by the harmonic theory of Allen and Feldman, in r²SCAN+rVV10 without spin, by our plane-wave PAW DFT code. That relaxed the cell's atoms again at its volume, to 0.003 eV/Å, and found its force constants by perturbation theory, at 500 eV and Γ. They were interpolated to 4×4×4 wavevectors, with the long-ranged forces of the Born charges. A mode's diffusivity sums its couplings to the others by the heat flux, and we gave that sum's delta function a Gaussian's standard deviation of 0.94 meV, which is four spacings of the lower half of the modes. The modes have Bose–Einstein statistics, and the structure is frozen at every temperature. Anharmonicity, the long free paths of sound waves, any electrons' heat and a film's interfaces are left out.", "known_error": "It usually reads low, and it failed its check on films. For about 55 bulk oxide glasses at room temperature, it gave a median 0.8 of the measured value, and 0.65 to 1.1 for eight in ten. About a quarter of those were measured as diffusivities, which we multiplied by our own heat capacities. For 19 oxide and nitride films the median was 0.8 too, but that range was 0.5 to 1.6, and it predicted the changes between one laboratory's films no better than assuming none. In–Zn and In–Ga–Zn oxides read 0.45 to 0.75, and no oxide of Hf or Zr could be checked. Other temperatures are nearly unchecked, and the cold values can be much lower still, as Si₃N₄'s was at 100 K.", "at_300_k_w_per_m_k": 0.757, "along_x_y_and_z_at_300_k_w_per_m_k": [0.805, 0.703, 0.763], "by_temperature_w_per_m_k": {"100 K": 0.456, "150 K": 0.581, "200 K": 0.663, "250 K": 0.719, "300 K": 0.757, "400 K": 0.802, "500 K": 0.826, "600 K": 0.84}}, "dielectric_response": {"method": "Perturbation theory in r²SCAN+rVV10 by our DFT code, on a shifted 2×2×2 mesh, with the ions' part from the harmonic modes at Γ. One soft mode can dominate that part in a cell.", "known_error": "These weren't themselves checked against measurements. In 356 oxide cells both constants were a median 2% above those of a method in VASP, whose static constant erred by about 25% against measured oxides. That one was 1.6 to 1.8 times too high for five of nine films with much La or Zr, and only 0.4 to 0.6 of the four highest measured constants, those of Nb₂O₅, SrTa₂O₆, LaLuO₃ and a bismuth borate.", "electronic_dielectric_constant": 4.36, "static_dielectric_constant": 13.9, "mean_born_charges_e": {"In": 3.15, "O": -2.08, "Sn": 3.92, "Zn": 2.09}}, "notes_on_the_results": {"remarks": ["2 of the 6 melts showed Bragg peaks at first, and ended amorphous only when cooled again, faster."]}, "run_times": ["r²SCAN+rVV10 relaxation, perturbation theory with a field and Allen–Feldman sums in our DFT code (99 atoms): 539 s on 16 vCPUs (AMD EPYC)."]}